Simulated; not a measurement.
{"formula": "Na2CaCeF8", "space_group": "I-4m2", "property": "electric field gradients and quadrupole couplings", "method": {"name": "r²SCAN", "program": "dft", "known_error": "In our tests on 74 crystals, 83 quadrupole couplings of various elements lay typically 10% from the measured ones, and within 25% four times in five, though small ones can be far off."}, "notes": ["The gradients are for atoms at rest. Vzz is the tensor's principal value of largest size. A coupling is the size of eQVzz/h, for the isotope's tabulated quadrupole moment Q (Stone, IAEA, INDC(NDS)-0833, 2021). A site's number counts its element's sites in the structure's order.", "Spin–orbit coupling is left out, which can move the gradients at and beside Ce. In our tests it moved some heavy elements' by next to nothing, and Bi's in Bi₂Se₃ by over half.", "The remaining notes are on the crystal's structure and ground state.", "The gap of a halide in r²SCAN is typically 25 to 35% too narrow, by our tests."], "structure": {"cell": {"a": 5.447, "c": 10.839}, "sites": [["Na", "2a", 0, 0, 0], ["Na", "2c", 0, 0.5, 0.25], ["Ca", "2b", 0, 0, 0.5], ["Ce", "2d", 0, 0.5, 0.75], ["F", "16j", 0.2358, 0.2566, 0.628]], "relaxed_in": "r²SCAN", "starting_structure": "a calculated one from the Alexandria database"}, "values": {"sites": {"Na1": {"Vzz_1e21_V_per_m2": -0.011, "asymmetry": 0.0, "Vzz_axis": "along c", "isotope": "23Na", "quadrupole_coupling_size_MHz": 0.027, "highest_NQR_line_MHz": 0.014}, "Na2": {"Vzz_1e21_V_per_m2": 0.146, "asymmetry": 0.0, "Vzz_axis": "along c", "isotope": "23Na", "quadrupole_coupling_size_MHz": 0.366, "highest_NQR_line_MHz": 0.183}, "Ca": {"Vzz_1e21_V_per_m2": -0.33, "asymmetry": 0.0, "isotope": "43Ca", "quadrupole_coupling_size_MHz": 0.326, "highest_NQR_line_MHz": 0.07}, "Ce": {"Vzz_1e21_V_per_m2": -1.38, "asymmetry": 0.0}, "F": {"Vzz_1e21_V_per_m2": 3.48, "asymmetry": 0.23}}}, "ground_state": {"method": "r²SCAN", "program": "dft", "energy_above_hull_meV_per_atom": 0, "magnetic_order": "none"}, "run_times": {"this_property": ["r²SCAN single point with electric field gradients (12 atoms, 245 k-points): 25 s on 4 vCPUs (Intel Xeon)."]}}